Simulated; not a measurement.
{"formula": "Li6Au5Zn", "space_group": "C2/m", "property": "relaxed structure and formation energy", "method": {"name": "r²SCAN", "program": "dft", "known_error": "On alloys and other crystals with few anions or none in our tests, it missed measured formation enthalpies by 0.05 eV per atom and volumes by 1.5% on average. Its competing phases and elements may have used any of our builds. Put on one zero, their energies agreed within 0.13 meV per atom in nine of ten, but about one magnetic run in fifty ended in another state."}, "notes": ["A learned potential took the relaxation's first steps, and DFT finished it. No distortion of lower symmetry was looked for, except any that an order of spins or orbitals brings, so the crystal may be unstable against one.", "The values with spin–orbit coupling rest on a further run, with no atom moved. All the others leave it out.", "The hull is built from a list of measured and predicted phases of these elements, in the same method. Most of those were relaxed by a learned potential and then loosely by DFT, which in a few left the potential's cell as it was.", "In our tests the cohesive energies of 22 transition metals missed by 0.4 eV per atom on average, and a compound carries its elements' errors in proportion.", "The states at the Fermi level are averaged over about 0.1 eV.", "A label such as Li1 counts that element's sites, in the structure's order.", "The formation energy is relative to bcc Li, fcc Au and hcp Zn.", "Our list of phases has no other structure of this formula, so none was compared."], "values": {"formation_energy_eV_per_atom": -0.481, "energy_above_hull_meV_per_atom": 22, "cohesive_energy_eV_per_atom": 2.82, "band_gap_eV": 0.0, "states_at_fermi_level_per_eV_per_atom": 0.24, "unenhanced_sommerfeld_coefficient_mJ_per_K2_per_mol_of_atoms": 0.57, "density_g_per_cm3": 10.18, "volume_Å3_per_atom": 14.85, "magnetic_order": "none", "formation_energy_with_spin_orbit_eV_per_atom": -0.483, "band_gap_with_spin_orbit_eV": 0.0, "states_at_fermi_level_with_spin_orbit_per_eV_per_atom": 0.24, "dimensions_of_bonding": 3, "is_polar": false, "nearest_neighbours_Å": {"Li–Au": 2.66, "Li–Zn": 2.73}, "neighbours": {"Li1": "6 Au (2 at 2.66 and 4 at 2.69 Å), 2 Zn at 2.73 Å and 4 Li (1 at 2.75, 1 at 2.91 and 2 at 2.93 Å) [cuboctahedron]", "Li2": "7 Au at 2.68 to 2.75 Å, 1 Zn at 2.77 Å and 4 Li at 2.79 to 2.93 Å [cuboctahedron]", "Au1": "8 Li (4 at 2.69 and 4 at 2.75 Å), 2 Zn at 2.83 Å and 2 Au at 2.90 Å [cuboctahedron]", "Au2": "8 Li (2 at 2.68, 4 at 2.69 and 2 at 2.72 Å) and 4 Au (2 at 2.83, 1 at 2.90 and 1 at 3.02 Å) [cuboctahedron]", "Au3": "8 Li at 2.66 to 2.74 Å, 1 Zn at 2.82 Å and 3 Au (2 at 2.83 and 1 at 3.02 Å) [cuboctahedron]", "Zn": "8 Li (4 at 2.73 and 4 at 2.77 Å) and 4 Au (2 at 2.82 and 2 at 2.83 Å) [cuboctahedron]"}, "lowest_mixture_of_other_formulas": [{"formula": "LiAu", "space_group": "Pmma", "share_of_atoms": 0.667, "formation_energy_eV_per_atom": -0.534, "structure_is_by_analogy": true}, {"formula": "Li2AuZn", "space_group": "F-43m", "share_of_atoms": 0.333, "formation_energy_eV_per_atom": -0.442, "structure_is_from": "Alexandria"}], "energy_above_that_mixture_meV_per_atom": 22}, "structure": {"cell": {"a": 13.714, "b": 5.662, "c": 4.627, "beta": 97.37}, "sites": [["Li", "4g", 0, 0.243, 0], ["Li", "8j", 0.1701, 0.2467, 0.6748], ["Au", "2c", 0, 0, 0.5], ["Au", "4i", 0.1662, 0, 0.1694], ["Au", "4i", 0.3405, 0, 0.8301], ["Zn", "2d", 0, 0.5, 0.5]], "relaxed_in": "r²SCAN", "before_relaxation": {"source": "a calculated one from the Alexandria database", "space_group": "C2/m", "cell": {"a": 13.724, "b": 6.013, "c": 4.524, "beta": 100}, "sites": [["Li", "4g", 0, 0.2404, 0], ["Li", "8j", 0.1699, 0.2454, 0.6778], ["Au", "2c", 0, 0, 0.5], ["Au", "4i", 0.1684, 0, 0.1742], ["Au", "4i", 0.3419, 0, 0.8281], ["Zn", "2d", 0, 0.5, 0.5]]}}, "notes_on_the_results": {"notes": ["No lower state came from starting with parallel spins."]}, "run_times": {"relaxation_and_ground_state": ["The learned potential PET-MAD, first guess at the structure, which DFT may not use (12 atoms): 9 s on 4 vCPUs (AMD EPYC).", "r²SCAN single point, 2 runs (12 atoms): 16 s (60 k-points, spin-polarised) and 16 s (192 k-points, light settings) on 4 vCPUs (Intel Xeon).", "r²SCAN single point, 3 runs (12 atoms): from 12 s (192 k-points, spin-polarised, light settings) to 26 s (540 k-points) on 16 vCPUs (Intel Xeon), summing to 51 s.", "r²SCAN relaxation, 2 runs (12 atoms): 22 s (540 k-points, 9 steps) and 39 s (216 k-points, 13 steps) on 16 vCPUs (Intel Xeon).", "r²SCAN single point with band energies (12 atoms, 270 k-points, bands at 320 k-points): 13 s on 16 vCPUs (Intel Xeon).", "r²SCAN single point with density of states (12 atoms, 135 k-points, 1,080-point k-mesh for the density of states): 19 s on 16 vCPUs (Intel Xeon).", "r²SCAN+SOC single point with density of states (12 atoms, 135 k-points, 1,080-point k-mesh for the density of states): 57 s on 16 vCPUs (Intel Xeon).", "Together these used 56 vCPU-minutes."]}}